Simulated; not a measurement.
{"material": "amorphous SiO₂/largely crystalline HfO₂ with an oxide layer of 75% La and 25% Ga", "family": "dipole layers between amorphous silica and largely crystalline hafnia", "design": {"dopant": "La", "codopant": "Ga", "share": 25}, "added_cations_1e14_per_cm2": {"Ga": 1.81, "La": 5.44}, "method": "Learned potentials made this structure. NEP89 quenched the two films, and PET-MAD relaxed them, and then, with every mass set to 25 u, melted the middle of the stack at 5000 K, held it at 3200 K for 4.5 ps, cooled it to 1400 K in 9 ps and then to 100 K, and relaxed it. r²SCAN at 500 eV (PAW, Γ point, dipole correction) then relaxed it for up to 12 steps, towards 0.12 eV/Å. Atoms tagged 0 stayed where the potentials put them, and those tagged 2 moved as one body. The undoped stacks' and crystalline oxides' values were calculated beforehand in the DFT code, with the same PAW files. A threshold shift is the vacuum step of a blank, which is the same stack with a layer of HfO₂, less this stack's.", "check_against_measurements": "This method missed its check: for six elements, differences between mean shifts were 0.32 V off, where 0.25 was allowed and predicting no change gives 0.44. That supports a large change's direction, and not its size. The other quantities are unchecked. No measured shift was compared for Ga.", "limits": "There is no silicon channel, gate metal or fixed charge, and the layer was put at the interface by hand. The potentials have no explicit long-range electrostatics. PET-MAD's energies favour large dipoles more than r²SCAN's do, so it probably exaggerates differences between layers. The slab's free faces can set its gap. The melt's height is fixed by an assumed volume for each oxide, which the added thickness mostly repeats.", "note": "This is one small glass. Its step scatters from glass to glass by 0.6 to 1.2 V, depending on the layer, so only the mean of many is a prediction. A state's shares are as the DFT code divides it among the atoms, and another division would give other shares.", "zero_of_the_shifts": "The blank only adds HfO₂ to HfO₂, which should shift nothing, yet its vacuum step lies 0.26 ± 0.05 V from that of the stack with no layer, for an unknown cause. So the zero of these shifts is unsure by about that much, and those from the blank were mostly more negative than the measured ones.", "threshold_shift_of_all_cells_V": {"mean": -0.557, "standard_error": 0.062, "cells": 128, "mean_from_the_stack_with_no_layer": -0.292}, "r2SCAN": {"vacuum_step_hafnia_less_silica_eV": -0.841, "slab_gap_eV": 4.07, "highest_filled_state_shares": {"Si": 0.0, "O": 0.95, "Hf": 0.05, "La": 0.0, "Ga": 0.0}, "lowest_empty_state_shares": {"Si": 0.0, "O": 0.4, "Hf": 0.6, "La": 0.0, "Ga": 0.0}, "threshold_shift_V": 0.22, "largest_force_left_eV_per_angstrom": 0.219, "dopants": {"Ga": {"effective_coordination_number": 4.96, "oxygen_bond_angstrom": 1.942, "share_of_its_oxygens_on_Si": 0.18, "share_of_its_oxygens_on_Hf": 0.82}, "La": {"effective_coordination_number": 5.87, "oxygen_bond_angstrom": 2.472, "share_of_its_oxygens_on_Si": 0.66, "share_of_its_oxygens_on_Hf": 0.48}}, "Si_O_Si_bridges": 40, "oxygens_on_one_Si": 17, "O_O_bonds": 0}, "structure_from_the_learned_potentials": {"cell_angstrom": [10.5, 10.5, 30.0], "elements": "Si O O Si Si O O O O Si O O O Si O Si O Si O O O O Si O Si Si Si Si O O Si O O O Si Si Si Si O O O O Si O O O Si O O O O O O O O Si O O O O O O O O O Si O Si O Si O Si O O O Hf O O Hf O Hf Hf Hf O O Hf Hf O Hf O O O Hf O Hf O O O O O Hf Hf O O Hf O Hf O O O O O O Hf Hf O O Hf O O O O O Hf O Hf O O O Hf O Hf O O O Hf Hf O O Hf O O O O O O La O La La O O O La La O Ga La O O O Ga O O", "tags": "01111010111010101101110001110011001101001000010100111111110111100010000121221121212121122221121111212221221111211112212212112222221221121211212111111111111111111111", "positions_angstrom": [[6.169, 8.598, 8.799], [4.368, 1.872, 15.25], [9.823, 3.142, 10.081], [8.624, 0.302, 11.709], [6.522, 4.391, 12.115], [3.147, 6.063, 7.04], [1.765, 7.083, 11.871], [7.966, 6.501, 6.296], [5.601, 8.17, 10.256], [6.646, 8.491, 11.482], [7.157, 3.679, 13.519], [3.481, 0.656, 8.459], [5.313, 3.63, 11.3], [1.668, 5.991, 7.73], [6.37, 9.987, 14.928], [1.436, 3.488, 6.431], [6.046, 6.464, 17.619], [3.264, 1.64, 14.037], [7.749, 8.847, 8.99], [9.686, 3.756, 12.754], [5.07, 1.161, 10.474], [2.817, 0.12, 14.162], [9.06, 3.06, 6.776], [9.16, 4.525, 7.421], [2.323, 1.757, 8.647], [9.44, 4.24, 11.202], [2.661, 4.158, 15.109], [0.93, 6.791, 10.543], [2.502, 4.258, 5.418], [5.231, 5.897, 5.64], [8.816, 7.842, 9.738], [7.83, 4.537, 11.124], [0.892, 1.212, 9.169], [1.892, 6.64, 9.21], [6.505, 8.528, 14.269], [8.59, 2.8, 13.563], [6.396, 6.218, 6.784], [6.91, 7.818, 17.536], [6.425, 4.864, 7.721], [9.197, 1.808, 7.81], [5.929, 5.74, 12.71], [5.918, 7.503, 7.639], [6.14, 3.351, 7.144], [2.119, 2.193, 7.095], [5.834, 2.175, 8.213], [3.041, 2.703, 9.889], [3.899, 4.96, 6.067], [5.512, 7.481, 15.042], [10.445, 3.09, 5.836], [4.702, 3.563, 6.395], [1.606, 5.366, 14.744], [3.657, 2.065, 12.51], [10.388, 5.547, 10.916], [9.743, 9.989, 12.505], [9.247, 0.18, 17.287], [4.226, 2.427, 11.056], [2.095, 2.773, 14.421], [9.067, 0.645, 10.18], [7.493, 2.953, 6.261], [4.085, 4.764, 14.651], [7.982, 7.52, 11.138], [10.339, 8.071, 10.362], [8.921, 2.337, 15.059], [9.209, 6.753, 8.628], [0.376, 6.528, 6.809], [5.028, 0.92, 8.878], [7.242, 9.977, 11.528], [9.854, 1.72, 9.292], [5.696, 10.062, 8.378], [9.309, 6.097, 7.179], [1.32, 4.409, 7.79], [1.585, 6.735, 15.661], [7.345, 10.14, 22.765], [2.03, 10.466, 17.105], [2.091, 2.405, 24.53], [5.595, 3.776, 23.055], [6.035, 9.157, 17.546], [9.092, 0.945, 20.764], [3.847, 6.36, 24.158], [2.006, 8.683, 20.862], [2.095, 3.775, 23.057], [5.234, 10.145, 19.312], [9.094, 9.026, 23.058], [8.019, 7.926, 18.795], [5.598, 5.214, 24.581], [7.41, 2.028, 20.396], [0.236, 7.198, 20.548], [7.343, 7.614, 22.573], [0.347, 6.361, 24.158], [0.342, 7.613, 22.573], [9.095, 7.656, 24.531], [9.128, 8.724, 20.922], [1.955, 9.725, 18.991], [5.596, 10.464, 24.58], [1.975, 4.903, 18.757], [7.93, 7.957, 13.805], [8.92, 5.138, 16.982], [5.644, 3.566, 20.733], [2.092, 7.654, 24.533], [0.41, 3.301, 18.624], [2.094, 9.025, 23.059], [7.346, 6.361, 24.157], [3.84, 7.613, 22.574], [2.734, 7.699, 15.128], [0.345, 1.112, 24.155], [0.345, 10.139, 22.767], [0.196, 2.306, 20.467], [5.528, 6.278, 20.584], [2.037, 3.261, 20.865], [10.371, 5.771, 19.016], [0.341, 2.363, 22.571], [3.709, 8.677, 18.764], [5.745, 3.827, 17.105], [9.737, 6.902, 17.316], [7.519, 6.943, 20.611], [9.095, 10.464, 24.581], [3.838, 2.363, 22.572], [5.514, 4.88, 18.989], [0.346, 4.89, 22.768], [2.096, 10.463, 24.582], [1.48, 6.282, 17.217], [5.592, 2.406, 24.526], [9.17, 6.182, 21.228], [3.797, 7.333, 20.37], [2.098, 5.213, 24.582], [3.845, 1.112, 24.156], [9.092, 2.406, 24.527], [3.845, 4.889, 22.768], [5.592, 7.656, 24.529], [9.095, 3.777, 23.055], [9.116, 3.48, 20.842], [7.346, 1.112, 24.154], [3.844, 10.139, 22.768], [7.267, 0.237, 19.144], [1.993, 6.11, 20.451], [5.594, 9.027, 23.057], [3.926, 2.311, 20.511], [7.34, 2.365, 22.57], [5.577, 1.1, 20.7], [9.158, 9.999, 19.296], [9.096, 5.214, 24.581], [7.996, 2.701, 18.565], [7.346, 4.892, 22.765], [5.451, 8.801, 20.827], [3.759, 5.915, 18.801], [8.008, 7.6, 16.371], [6.6, 5.353, 15.534], [0.102, 7.403, 15.484], [0.434, 1.631, 16.773], [3.88, 6.697, 13.217], [8.237, 1.639, 12.501], [5.663, 8.442, 12.774], [3.75, 3.414, 18.842], [7.216, 1.072, 16.658], [10.024, 7.945, 13.122], [0.5, 0.64, 19.276], [4.271, 2.676, 17.04], [3.98, 9.687, 15.943], [0.195, 8.446, 18.758], [2.608, 3.742, 16.703], [3.264, 0.569, 19.789], [8.989, 4.322, 18.75], [7.5, 5.249, 19.43], [4.951, 1.031, 17.67]]}, "structure_after_r2SCAN": {"cell_angstrom": [10.5, 10.5, 30.0], "elements": "Si O O Si Si O O O O Si O O O Si O Si O Si O O O O Si O Si Si Si Si O O Si O O O Si Si Si Si O O O O Si O O O Si O O O O O O O O Si O O O O O O O O O Si O Si O Si O Si O O O Hf O O Hf O Hf Hf Hf O O Hf Hf O Hf O O O Hf O Hf O O O O O Hf Hf O O Hf O Hf O O O O O O Hf Hf O O Hf O O O O O Hf O Hf O O O Hf O Hf O O O Hf Hf O O Hf O O O O O O La O La La O O O La La O Ga La O O O Ga O O", "tags": "01111010111010101101110001110011001101001000010100111111110111100010000121221121212121122221121111212221221111211112212212112222221221121211212111111111111111111111", "positions_angstrom": [[6.169, 8.598, 8.799], [3.918, 2.024, 15.047], [9.784, 3.175, 10.024], [8.386, 0.405, 11.642], [6.37, 4.632, 11.868], [3.147, 6.063, 7.04], [1.544, 7.223, 11.829], [7.966, 6.501, 6.296], [5.684, 8.051, 10.241], [6.59, 8.418, 11.632], [6.894, 3.908, 13.305], [3.481, 0.656, 8.459], [5.188, 3.828, 11.083], [1.668, 5.991, 7.73], [5.876, 10.224, 14.725], [1.436, 3.488, 6.431], [5.433, 6.659, 17.319], [2.914, 1.798, 13.764], [7.749, 8.847, 8.99], [9.444, 3.817, 12.637], [5.052, 1.26, 10.452], [2.42, 0.288, 13.847], [9.06, 3.06, 6.776], [9.16, 4.525, 7.421], [2.323, 1.757, 8.647], [9.318, 4.308, 11.075], [2.167, 4.295, 14.752], [0.821, 6.848, 10.46], [2.502, 4.258, 5.418], [5.231, 5.897, 5.64], [8.776, 7.853, 9.708], [7.722, 4.668, 10.92], [0.892, 1.212, 9.169], [1.892, 6.64, 9.21], [5.955, 8.802, 14.024], [8.253, 2.935, 13.368], [6.396, 6.218, 6.784], [6.303, 8.01, 17.201], [6.425, 4.864, 7.721], [9.197, 1.808, 7.81], [5.786, 6.015, 12.413], [5.918, 7.503, 7.639], [6.14, 3.351, 7.144], [2.119, 2.193, 7.095], [5.834, 2.175, 8.213], [3.014, 2.787, 9.77], [3.899, 4.96, 6.067], [5.029, 7.705, 14.805], [10.445, 3.09, 5.836], [4.702, 3.563, 6.395], [1.048, 5.466, 14.488], [3.574, 2.228, 12.355], [10.311, 5.59, 10.824], [9.501, 10.231, 12.588], [8.626, 0.333, 17.011], [4.188, 2.55, 10.93], [1.715, 2.938, 13.955], [9.026, 0.683, 10.174], [7.493, 2.953, 6.261], [3.597, 4.95, 14.354], [8.028, 7.509, 11.121], [10.305, 8.17, 10.259], [8.504, 2.468, 14.878], [9.209, 6.753, 8.628], [0.376, 6.528, 6.809], [5.028, 0.92, 8.878], [7.125, 9.952, 11.379], [9.854, 1.72, 9.292], [5.696, 10.062, 8.378], [9.309, 6.097, 7.179], [1.32, 4.409, 7.79], [1.044, 6.819, 15.417], [6.677, 10.349, 22.449], [1.405, 10.61, 16.807], [1.424, 2.614, 24.214], [4.928, 3.985, 22.739], [5.428, 9.348, 17.266], [8.452, 1.143, 20.476], [3.179, 6.568, 23.842], [1.349, 8.872, 20.553], [1.427, 3.984, 22.741], [4.601, 10.337, 19.03], [8.427, 9.235, 22.742], [7.408, 8.086, 18.458], [4.93, 5.423, 24.265], [6.767, 2.215, 20.105], [-0.429, 7.38, 20.254], [6.676, 7.823, 22.257], [-0.321, 6.57, 23.842], [-0.326, 7.822, 22.257], [8.427, 7.865, 24.215], [8.46, 8.904, 20.602], [1.317, 9.911, 18.702], [4.929, 10.673, 24.264], [1.355, 5.055, 18.545], [7.314, 8.233, 13.28], [8.257, 5.344, 16.681], [4.986, 3.76, 20.417], [1.424, 7.863, 24.217], [-0.196, 3.482, 18.314], [1.426, 9.234, 22.743], [6.679, 6.57, 23.841], [3.172, 7.822, 22.258], [2.187, 7.799, 14.892], [-0.322, 1.321, 23.839], [-0.323, 10.348, 22.451], [-0.46, 2.506, 20.155], [4.877, 6.476, 20.295], [1.382, 3.491, 20.539], [9.695, 5.943, 18.737], [-0.326, 2.572, 22.255], [3.077, 8.875, 18.458], [5.17, 3.997, 16.859], [9.136, 7.096, 17.038], [6.869, 7.14, 20.303], [8.427, 10.673, 24.265], [3.171, 2.572, 22.256], [4.868, 5.087, 18.701], [-0.321, 5.099, 22.452], [1.428, 10.672, 24.266], [0.861, 6.39, 16.97], [4.925, 2.615, 24.21], [8.504, 6.379, 20.947], [3.15, 7.531, 20.068], [1.43, 5.422, 24.266], [3.178, 1.321, 23.84], [8.425, 2.615, 24.211], [3.178, 5.098, 22.451], [4.925, 7.864, 24.213], [8.428, 3.986, 22.739], [8.463, 3.68, 20.531], [6.678, 1.321, 23.838], [3.177, 10.348, 22.452], [6.631, 0.429, 18.873], [1.338, 6.304, 20.174], [4.927, 9.236, 22.74], [3.28, 2.497, 20.204], [6.673, 2.574, 22.254], [4.93, 1.295, 20.415], [8.524, 10.2, 18.998], [8.429, 5.423, 24.265], [7.419, 2.874, 18.274], [6.678, 5.1, 22.449], [4.801, 8.989, 20.535], [3.112, 6.114, 18.52], [7.412, 7.814, 16.017], [6.104, 5.497, 15.316], [-0.443, 7.515, 15.216], [-0.174, 1.798, 16.483], [3.594, 6.894, 12.951], [7.863, 1.774, 12.316], [5.155, 8.75, 12.54], [3.101, 3.614, 18.54], [6.594, 1.277, 16.41], [9.768, 8.145, 12.927], [-0.129, 0.821, 19.003], [3.675, 2.858, 16.773], [3.376, 9.823, 15.711], [-0.438, 8.612, 18.444], [2.045, 3.819, 16.326], [2.612, 0.752, 19.514], [8.338, 4.527, 18.466], [6.845, 5.434, 19.138], [4.323, 1.229, 17.457]]}, "run_times": ["melt and quench of 2 cells with the learned potential PET-MAD, 64 runs (164 atoms): 2,234 to 7,259 s each on 4 vCPUs (AMD EPYC, Intel Xeon).", "r²SCAN relaxation, 128 runs (164 atoms): 120 to 1,363 s each on 16 vCPUs (AMD EPYC, Intel Xeon).", "HSE06 single point, 4 runs (164 atoms): 431 to 812 s each on 16 vCPUs (AMD EPYC, Intel Xeon)."]}